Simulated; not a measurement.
{"formula": "Li3AtCl2", "space_group": "Imm2", "property": "refractive index and optical absorption", "method": {"name": "r²SCAN with spin–orbit coupling, by independent particles, with the shift that would give HSE06's gap without the coupling, and without excitons, local fields or phonons", "program": "dft", "known_error": "In our tests it missed 15 measured gaps of compounds of Tl, Pb or Bi by 0.4 eV on average, mostly too low, and eight refractive indices were 4% too high."}, "notes": ["Each transition is smeared by 0.1 eV, which limits how well an onset is placed.", "The onsets rest on HSE06's gap, which is too narrow in such halides, and leave out excitons, which lower a real edge and so take back part of that error. In our tests on five, that gap lay from 1.5 eV under the measured edge of absorption to 0.3 above it.", "The remaining notes are on the crystal's structure and ground state.", "Nearly all the compounds of At from which the hull is built are copies of like elements' compounds, so a missing competing phase is likelier than usual.", "Spin–orbit coupling, left out unless a result names it, is strong in At. In our r²SCAN tests it raised four astatides' formation energies by 0.2 eV per At atom, lowered KAtF₄'s by as much, and narrowed the astatides' gaps by up to 0.9 eV.", "The gap in r²SCAN is typically 20 to 30% too narrow, by our tests.", "With spin–orbit coupling a gap in r²SCAN is usually too narrow, so it needn't be nearer the real one than the gap without."], "values": {"refractive_index_at_long_wavelengths": 1.77, "electronic_permittivity": 3.13, "refractive_index_at_589_nm": 1.81, "refractive_index_at_589_nm_by_polarisation": {"along a": 1.81, "along b": 1.8, "along c": 1.82}, "birefringence_at_long_wavelengths": 0.02, "birefringence_at_589_nm": 0.026, "abbe_number": 25, "onset_of_direct_absorption_at_1_per_μm_eV": 3.91, "onset_above_band_gap_eV": 0.13, "onset_of_direct_absorption_at_10_per_μm_eV": 5.05, "direct_absorption_at_589_nm_per_μm": 0, "efficiency_of_an_ideal_solar_cell_0.5_μm_thick_by_direct_absorption_percent": 0.2}, "structure": {"cell": {"a": 4.221, "b": 12.636, "c": 5.607}, "sites": [["Li", "2a", 0, 0, 0], ["Li", "4d", 0, 0.3096, 0.1235], ["At", "2b", 0, 0.5, 0.8384], ["Cl", "4d", 0, 0.1743, 0.8309]], "relaxed_in": "r²SCAN", "starting_structure": "a guess, made by putting other elements into another crystal's structure, with its cell estimated from like compounds, by learned potentials and a fit to DFT's volumes"}, "ground_state": {"method": "r²SCAN", "program": "dft", "energy_above_hull_meV_per_atom": 30, "magnetic_order": "none"}, "notes_on_the_results": {"notes": ["Every transition is moved up by 0.36 eV, which without the coupling would make the least direct gap 4.26 eV, as in HSE06. The coupling narrows r²SCAN's least direct gap by 0.49 eV, to 3.42 eV, which the shift makes 3.78 eV. It narrows r²SCAN's band gap by 0.44 eV, and the same change turns the 4.22 eV in HSE06 into 3.77 eV.", "Some polarisation reaches 1 per μm at 3.82 eV, and at 4.29 eV all of them do, a spread of 0.47 eV. By axis, it is first reached at 3.82 eV along a, 4.29 eV along b and 4.02 eV along c.", "Up to 11 eV, the mean ε₂, smoothed by 0.1 eV, has peaks of 3.0 at 6.9 eV and 4.7 at 8.3 eV.", "Without the coupling, by the same functional and shift, absorption would reach 1 per μm at 4.50 eV, which is 0.28 eV above its band gap of 4.22 eV; the spread between polarisations would be 0.98 eV; the index at 589 nm would be 1.79; the Abbe number would be 29.0; a film's efficiency would be 0.0%."]}, "run_times": {"this_property": ["r²SCAN single point (6 atoms, 64 k-points): 6 s on 4 vCPUs (Intel Xeon).", "HSE06 single point with band energies (6 atoms, 48 k-points, bands at 1 k-point): 12 s on 16 vCPUs (Intel Xeon).", "r²SCAN+SOC single point with band energies (6 atoms, 64 k-points, with a search for the band edges over many further k-points): 29 s on 16 vCPUs (Intel Xeon).", "r²SCAN+SOC single point with independent-particle optics (6 atoms, 144 k-points, 9,216-point k-mesh for the optics, 56 empty bands): 17 min on 16 vCPUs (AMD EPYC).", "r²SCAN single point with independent-particle optics (6 atoms, 144 k-points, 9,216-point k-mesh for the optics, 28 empty bands): 2.7 min on 16 vCPUs (Intel Xeon).", "r²SCAN single point with independent-particle optics (6 atoms, 135 k-points, 28 empty bands, k·p interpolation between the k-points): 98 s on 4 vCPUs (Intel Xeon).", "Together these used 5.5 vCPU-hours."]}}